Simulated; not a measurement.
{"formula": "C15H15N3O2", "space_group": "P-1", "property": "Bader charges", "method": {"name": "r²SCAN+rVV10, with Bader's analysis of the density", "program": "our DFT code", "known_error": "In our tests on over 100 crystals, our DFT code's and VASP's mean charges of an element differed by 0.01 e in the median, and by about 0.3 e at most, in perchlorates, where our DFT code's match a calculation with all the electrons."}, "notes": ["Sites are numbered by element in the order of the structure's list, and are given only where an element's atoms differ by 0.05 e or more.", "A Bader charge is not an oxidation state: in a salt it's usually smaller, and in an alloy it also counts how the atoms share the space.", "Our own script averages the atoms' charges, and gives any maximum of the density on a bond between two like atoms of a non-metal or metalloid to those atoms."], "caution": "The crystal's structure or ground state is in some doubt; see the notes after the results.", "structure": {"cell": {"a": 8.091, "b": 8.559, "c": 10.663, "alpha": 93.62, "beta": 108.82, "gamma": 113.53}, "sites": [["C", "2i", 0.0392, 0.4361, 0.1546], ["C", "2i", 0.0363, 0.2034, 0.0103], ["C", "2i", 0.0526, 0.8888, 0.649], ["C", "2i", 0.0538, 0.4686, 0.7948], ["C", "2i", 0.0646, 0.7137, 0.953], ["C", "2i", 0.1516, 0.0599, 0.7337], ["C", "2i", 0.1637, 0.7975, 0.6427], ["C", "2i", 0.2348, 0.266, 0.0786], ["C", "2i", 0.241, 0.5007, 0.2184], ["C", "2i", 0.2395, 0.3562, 0.5123], ["C", "2i", 0.2546, 0.0919, 0.4108], ["C", "2i", 0.3391, 0.4168, 0.1819], ["C", "2i", 0.3465, 0.1306, 0.8121], ["C", "2i", 0.3584, 0.8698, 0.7222], ["C", "2i", 0.4547, 0.0357, 0.811], ["H", "2i", 0.0444, 0.9093, 0.0735], ["H", "2i", 0.0738, 0.1376, 0.7344], ["H", "2i", 0.0955, 0.6708, 0.5749], ["H", "2i", 0.1887, 0.3567, 0.5957], ["H", "2i", 0.2045, 0.9665, 0.4402], ["H", "2i", 0.2147, 0.4526, 0.4559], ["H", "2i", 0.2455, 0.0674, 0.3062], ["H", "2i", 0.3096, 0.1978, 0.0504], ["H", "2i", 0.3177, 0.62, 0.2966], ["H", "2i", 0.2923, 0.6264, 0.9373], ["H", "2i", 0.3949, 0.3943, 0.5536], ["H", "2i", 0.4064, 0.1723, 0.4769], ["H", "2i", 0.4184, 0.2622, 0.8737], ["H", "2i", 0.4426, 0.7988, 0.72], ["H", "2i", 0.496, 0.4691, 0.2297], ["O", "2i", 0.0398, 0.654, 0.3039], ["O", "2i", 0.2439, 0.5229, 0.8595], ["N", "2i", 0.141, 0.1834, 0.4237], ["N", "2i", 0.2646, 0.769, 0.0215], ["N", "2i", 0.3525, 0.9102, 0.1126]], "relaxed_in": "r²SCAN+rVV10", "starting_structure": "a measured one from the Crystallography Open Database"}, "values": {"mean_charges_e": {"C": 0.23, "H": 0.1, "O": -1.23, "N": -0.83}, "charges_of_unlike_sites_e": {"C1": -0.03, "C2": -0.02, "C3": 0.51, "C4": 1.66, "C5": 0.39, "C6": -0.04, "C7": -0.02, "C8": -0.03, "C9": -0.03, "C10": 0.32, "C11": 0.33, "C12": -0.04, "C13": -0.04, "C14": -0.03, "C15": 0.48, "H1": 0.09, "H2": 0.11, "H3": 0.07, "H4": 0.08, "H5": 0.08, "H6": 0.04, "H7": 0.05, "H8": 0.07, "H9": 0.07, "H10": 0.62, "H11": 0.03, "H12": 0.03, "H13": 0.08, "H14": 0.06, "H15": 0.07, "N1": -1.26, "N2": -0.63, "N3": -0.59}, "mean_basin_volumes_Å3": {"C": 9.8, "H": 5.9, "O": 17.5, "N": 12.4}}, "ground_state": {"method": "r²SCAN+rVV10", "program": "our DFT code", "energy_above_hull_meV_per_atom": 221, "magnetic_order": "none"}, "notes_on_the_results": {"notes": ["The remaining notes are on the crystal's structure and ground state.", "Its volume ends 6% smaller than in the measured structure from which it began. The calculation leaves out thermal and zero-point expansion.", "In our tests on crystals of molecules, so narrow a gap in r²SCAN+rVV10 was typically 25 to 40% narrower than HSE06's, which may itself be too narrow."]}, "run_times": {"this_property": ["Our DFT code, r²SCAN+rVV10 single point with Bader charges (70 atoms, 60 k-points): 51 s on 16 vCPUs (Intel Xeon)."]}}